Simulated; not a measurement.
{"formula": "CuAgZnGa", "space_group": "P4mm", "property": "optical response and colour of a metal", "method": {"name": "r²SCAN", "program": "dft", "known_error": "In our tests on 21 metals, its reflectance near 633 nm missed the measured one by 4 percentage points in the median, but by 19 to 28 in copper, TiN and AuAl₂, and in an earlier test by 38 in VN."}, "notes": ["The spectrum is that of independent particles, without local fields or spin–orbit coupling. The free electrons' damping isn't calculated, but taken as 0.1 eV. The transitions between bands are smeared by 0.1 eV, and their lifetimes, which would smooth peaks and dips, are left out.", "A reflectance is a flat surface's at normal incidence, and the colour is that of its mirror reflection in daylight. They and ε are means over polarisations. The film is free-standing and has that mean ε, and the sunlight is AM1.5G. The sphere is far smaller than the wavelength, and a value for a range is a mean over photon energy.", "r²SCAN puts the filled d bands of Cu and Ag too high, so any transitions from them begin too low, in a true metal by some tenths of an eV.", "The lowest plasmon is taken as the first energy at which ε₁ rises through zero with an ε₂ under 2, or under 5 if that zero is sharp. The strongest peak of energy loss can lie far higher. Over 8 eV ε₁ often grazes zero, so the plasmon can be many eV wide, and another zero could have counted. Its energy hasn't been tested against measurement."], "structure": {"cell": {"a": 2.808, "c": 7.37}, "sites": [["Cu", "1a", 0, 0, 0], ["Ag", "1a", 0, 0, 0.49], ["Zn", "1b", 0.5, 0.5, 0.2205], ["Ga", "1b", 0.5, 0.5, 0.7778]], "relaxed_in": "r²SCAN", "starting_structure": "a calculated one from the Alexandria database"}, "values": {"unscreened_plasma_energy_of_free_electrons_eV": 8.45, "polarisation_of_plasmon_and_onset": "none, as they are those of the mean ε", "lowest_plasmon_eV": 13.03, "interband_onset_eV": null, "reflectance_percent": {"450 nm": 78, "550 nm": 78, "633 nm": 76, "650 nm": 76}, "permittivity_at_633_nm": {"ε1": -22, "ε2": 25}, "interband_ε2": {"0.5 eV": 34, "0.75 eV": 35, "1 eV": 29, "1.25 eV": 28, "1.5 eV": 27, "2 eV": 23, "3 eV": 6.2, "5 eV": 5.4}, "plasmonic_quality_−ε1/ε2_at_633_nm": 0.9, "colour_CIELAB": {"L*": 91, "a*": 0, "b*": 0, "C*": 0}, "sunlight_absorbed_by_an_opaque_piece_percent": 21, "daylight_through_a_10_nm_film_percent": 17, "width_of_hyperbolic_range_eV": 0.0, "absorption_of_a_small_sphere_in_water_um2_per_um3": {"400 to 700 nm": 9.9, "700 to 1350 nm": 2.8}, "mean_interband_ε2_from_800_to_2500_nm": 31}, "ground_state": {"method": "r²SCAN", "program": "dft", "energy_above_hull_meV_per_atom": 80, "magnetic_order": "none"}, "notes_on_the_results": {"notes": ["The free electrons' plasma energy is 8.45 eV (8.4 across c and 8.5 along c). With the transitions between bands, the lowest plasmon lies at 13.03 eV, where the mean ε₁ rises through zero and ε₂, with the free electrons' part, is 1.1.", "Up to 8 eV, the mean ε₂ of the transitions between bands has a local peak of 6.2 at 4.5 eV. It is already over 1 at 0.3 eV, the lowest energy that is looked at, so no onset is given. A clear window, in which it stays under 1 just above the plasmon, is looked for only where the plasmon lies under 5 eV.", "At 633 nm, depending on the polarisation, it reflects 74% across c and 80% along c, a contrast of 7 points by the unrounded values.", "The absorption of a small sphere of it in water has no strong, clear peak between 0.5 and 5 eV, but rises to 97 μm² per μm³ by 5 eV. The sphere's plasmon needs ε₁ near −3.5 and a small ε₂."]}, "run_times": {"this_property": ["r²SCAN single point with independent-particle optics (4 atoms, 968 k-points, 484-point k-mesh for the optics, 52 bands, k·p interpolation between the k-points): 41 s on 4 vCPUs (AMD EPYC)."]}}